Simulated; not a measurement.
{"formula": "RbLiNp2Se4", "space_group": "Cmcm", "property": "effective masses", "method": {"name": "r²SCAN+rVV10 without spin–orbit coupling or phonons, as the bare bands' conductivity masses, averaged over each edge's carriers at 300 K", "program": "The DFT code and BoltzTraP2 26.3.1", "known_error": "We have no test on magnets or on f bands, whose masses depend strongly on the functional."}, "notes": ["A carrier's mass is the harmonic mean over directions.", "The distance to the next band is the least at one k-point, among the states within 0.1 eV of the edge.", "The moments are held in their order, which a real crystal may have lost at 300 K. Another order, even of nearly the same energy, can halve or double a heavy mass.", "Values are capped at 50 mₑ. A heavier mass is only rough, and the interpolation's noise can make it far too light.", "In reality an actinide's 5f bands are much changed by spin–orbit coupling and by correlation, which are left out, so the figures for any edge that is made of them are only a rough guide.", "Coordinates of k are in the reciprocal axes of the conventional cell.", "The remaining notes are on the crystal's structure and ground state.", "A partly filled 5f shell has several states in r²SCAN, and a calculation can end in one that is up to 0.1 eV per atom above the lowest, with another gap and another ranking of the magnetic orders.", "The ground state's moments on neptunium are the spins alone, without the orbital moments that spin–orbit coupling brings. The real moments on neptunium, and their order, may be quite different, or they may vanish.", "r²SCAN puts the filled 5f levels of neptunium too high and the empty ones too low, so the real gap may be much wider than r²SCAN's.", "With spin–orbit coupling a gap in r²SCAN+rVV10 is usually too narrow, so it needn't be nearer the real one than the gap without.", "r²SCAN+rVV10 can choose the wrong magnetic order, or give one to a crystal that really has none."], "caution": "Some of these results are doubtful; see the notes after them.", "structure": {"cell": {"a": 4.284, "b": 14.325, "c": 14.781}, "sites": [["Rb", "4c", 0, 0.1079, 0.25], ["Li", "4c", 0, 0.8338, 0.25], ["Np", "8f", 0, 0.3668, 0.0602], ["Se", "4a", 0, 0, 0], ["Se", "4c", 0, 0.4247, 0.25], ["Se", "8f", 0, 0.263, 0.6099]], "relaxed_in": "r²SCAN+rVV10", "starting_structure": "a calculated one from the Alexandria database"}, "values": {"electron_mass_mₑ": 0.18, "electron_masses_by_direction_mₑ": {"along a": 0.067, "along b": 0.76, "along c": "over 50"}, "electron_density_of_states_mass_mₑ": 0.68, "effective_density_of_conduction_states_at_300_K_per_cm3": 1.4e+19, "conduction_bottom_at": "zone-boundary point k = (0, 1, 0)", "distance_to_the_next_conduction_band_of_its_spin_eV": 0.61, "hole_mass_mₑ": 0.33, "hole_masses_by_direction_mₑ": {"along a": 0.11, "along b": 29, "along c": "over 50"}, "hole_density_of_states_mass_mₑ": 2.0, "effective_density_of_valence_states_at_300_K_per_cm3": 7e+19, "valence_top_at": "zone-boundary point k = (0, 1, 0.5)", "distance_to_the_next_valence_band_of_its_spin_eV": 0.1}, "ground_state": {"method": "r²SCAN+rVV10", "program": "dft", "energy_above_hull_meV_per_atom": 0, "magnetic_order": "antiferromagnetic"}, "notes_on_the_results": {"notes": ["Spin–orbit coupling, which is left out, takes much of r²SCAN+rVV10's gap, so the real masses may be far from these, and even several times lighter.", "Electrons, whose edge lies at the zone-boundary point k = (0, 1, 0): 0.067 mₑ along a, 0.76 along b and 1000 along c, with a harmonic mean of 0.18. Their density-of-states mass, with all bands and valleys, is 0.68 mₑ. At the edge's own wavevector, the next band of its spin lies 0.70 eV higher. Among the states within 0.1 eV of the edge, that vertical distance falls to about 0.61 eV.", "The valence band comes within 0.02 eV of its top at the zone-boundary point k = (0, 1, 0) too.", "Holes, whose edge lies at the zone-boundary point k = (0, 1, 0.5): 0.11 mₑ along a, 29.4 along b and over 2300 along c, with a harmonic mean of 0.33. Their band comes within 0.02 eV of that edge at the zone-boundary point k = (0, 1, 0), where the gap counts as direct. Their density-of-states mass, with all bands and valleys, is 1.98 mₑ. At the edge's own wavevector, the next band of its spin lies 0.41 eV lower. Among the states within 0.1 eV of the edge, that vertical distance falls to about 0.10 eV.", "HSE06 puts the valence top at zone-boundary point k = (0, 0, 0.5), so the holes' masses may differ from these.", "The gap of these bands, 0.16 eV, is well under HSE06's, 0.94, so a light band's mass is probably too light."]}, "run_times": {"this_property": ["r²SCAN+rVV10 single point with band energies, 7 runs (16 atoms, 96 k-points, spin-polarised): from 3.3 min (bands at 53 k-points) to 12 min (bands at 246 k-points) on 16 vCPUs, summing to 64 min.", "BoltzTraP2, band interpolation and Boltzmann transport (16 atoms, 8 bands, 577 irreducible k-points): 36 s on 4 vCPUs (AMD EPYC).", "Together these used 17 vCPU-hours."]}}